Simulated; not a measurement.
{"formula": "C16H15NO3S", "space_group": "P-1", "property": "spin–orbit splittings at the band edges", "method": {"name": "r²SCAN with spin–orbit coupling", "program": "dft", "known_error": "In our tests on 11 semiconductors with no atom heavier than tellurium, r²SCAN's split-off energies were typically 5% under the measured ones (in Carrier and Wei, arXiv:cond-mat/0403409), while its gaps are usually too narrow, and its spin splittings have had only one test against measurement (Sakano et al., arXiv:1205.3005)."}, "notes": ["The bands, and so the gap, were made self-consistent with spin–orbit coupling, with no atom moved.", "The crystal has an inversion, which with time reversal keeps every level twofold, so no band's spins are split.", "Coordinates of k are in the reciprocal axes of the conventional cell.", "The remaining notes are on the crystal's structure and ground state.", "In a crystal of molecules, the gap in r²SCAN+rVV10 was typically 35 to 45% narrower than by G₀W₀ in our tests."], "structure": {"cell": {"a": 8.234, "b": 9.515, "c": 9.669, "alpha": 78.91, "beta": 65.04, "gamma": 78.07}, "sites": [["C", "2i", 0.0645, 0.2893, 0.0962], ["C", "2i", 0.0632, 0.4873, 0.2012], ["C", "2i", 0.1342, 0.1672, 0.019], ["C", "2i", 0.1127, 0.5251, 0.7624], ["C", "2i", 0.133, 0.5985, 0.243], ["C", "2i", 0.1768, 0.3729, 0.1122], ["C", "2i", 0.2293, 0.0573, 0.3702], ["C", "2i", 0.2513, 0.1072, 0.4863], ["C", "2i", 0.2207, 0.9116, 0.377], ["C", "2i", 0.2647, 1.0117, 0.6106], ["C", "2i", 0.2371, 0.8139, 0.4984], ["C", "2i", 0.2588, 0.8657, 0.614], ["C", "2i", 0.2785, 0.4292, 0.678], ["C", "2i", 0.3213, 0.1295, 0.9576], ["C", "2i", 0.3641, 0.3339, 0.0478], ["C", "2i", 0.4346, 0.2117, 0.9718], ["H", "2i", 0.0477, 0.1034, 0.0067], ["H", "2i", 0.0238, 0.6835, 0.2948], ["H", "2i", 0.2172, 0.1325, 0.2747], ["H", "2i", 0.2388, 0.3344, 0.6598], ["H", "2i", 0.199, 0.8738, 0.2883], ["H", "2i", 0.2581, 0.2211, 0.479], ["H", "2i", 0.2329, 0.6495, 0.1389], ["H", "2i", 0.3235, 0.4808, 0.3057], ["H", "2i", 0.2819, 0.0486, 0.7022], ["H", "2i", 0.23, 0.7007, 0.5016], ["H", "2i", 0.3797, 0.0337, 0.8987], ["H", "2i", 0.3597, 0.481, 0.5654], ["H", "2i", 0.3641, 0.3934, 0.7423], ["H", "2i", 0.453, 0.395, 0.0613], ["H", "2i", 0.4208, 0.8221, 0.0747], ["O", "2i", 0.2097, 0.5409, 0.3537], ["O", "2i", 0.2616, 0.8191, 0.8878], ["O", "2i", 0.4497, 0.6417, 0.7045], ["N", "2i", 0.1155, 0.6455, 0.8291], ["S", "2i", 0.2872, 0.7417, 0.7651]], "relaxed_in": "r²SCAN+rVV10", "starting_structure": "a measured one from the Crystallography Open Database"}, "values": {"r²SCAN_gap_without_the_coupling_eV": 3.15, "r²SCAN_gap_with_the_coupling_eV": 3.15, "valence_top_at": "zone-boundary point k = (0.5, 0, 0)", "conduction_bottom_at": "near k = (0.08, 0.25, 0.08)", "valence_spin_splitting_meV": 0, "valence_spin_splitting_coefficient_α_eV_Å": 0, "conduction_spin_splitting_meV": 0, "conduction_spin_splitting_coefficient_α_eV_Å": 0}, "ground_state": {"method": "r²SCAN+rVV10", "program": "dft", "energy_above_hull_meV_per_atom": 218, "magnetic_order": "none"}, "notes_on_the_results": {"notes": ["Without the coupling, neither edge is a threefold level that lies clear of the other bands, so no split-off energy is given.", "The remaining notes are on the crystal's structure and ground state.", "Its volume ends 7% smaller than in the measured structure from which it began. The calculation leaves out thermal and zero-point expansion."]}, "run_times": {"this_property": ["r²SCAN single point, 2 runs (72 atoms): 12 s (18 k-points) and 36 s (75 k-points) on 16 vCPUs (Intel Xeon).", "r²SCAN single point with band energies, 3 runs (72 atoms, 18 k-points): from 21 s (bands at 15 k-points) to 87 s (bands at 90 k-points) on 16 vCPUs, summing to 2.2 min.", "r²SCAN+SOC single point with band energies (72 atoms, 18 k-points, with a search for the band edges over many further k-points): 66 s on 16 vCPUs (Intel Xeon).", "Together these used 65 vCPU-minutes."]}}